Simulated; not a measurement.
{"formula": "BiScS3", "space_group": "P2_1/m", "property": "point defect", "of": {"defect": "Sc on Bi's site"}, "method": {"name": "r²SCAN+rVV10 supercell at one k-point, searched from several starting structures in PBEsol, corrected for its size, and set against HSE06's band edges", "program": "VASP 6.6.1, with our DFT code for the band edges and the permittivity, and pydefect 0.10.1 for the correction"}, "notes": ["Charges from +4 to −2 were calculated, in a supercell of 50 atoms whose images lie 10.0 Å apart. There, at one mean-value k-point, away from Γ, VASP relaxed 21 defect structures with PBEsol, and then, with r²SCAN+rVV10, the best at each charge that the defect held. A relaxation stops, often at its first step in the second functional, once it is predicted to gain under 4 meV more in the first or 8 meV in the second, and that gain is counted. One that runs out of steps may have up to 50 meV left. The size correction (after Kumagai and Oba) uses a static permittivity of 13 to 47 by axis.", "Where Sc has a partly filled d or f shell, its levels are less sure, since r²SCAN misplaces such a shell.", "An electron that might trap itself beside it wasn't sought. Only the nearest neighbours are listed, so longer bonds may be left out.", "The remaining notes are on the crystal's structure and ground state.", "Without spin–orbit coupling, the gap in r²SCAN+rVV10 of a compound of Pb, Bi or Po can be far wider than the real one, as it is in PbTe and Bi₂Te₃.", "With spin–orbit coupling a gap in r²SCAN+rVV10 is usually too narrow, so it needn't be nearer the real one than the gap without."], "caution": "Some of these results are doubtful; see the notes after them.", "structure": {"cell": {"a": 6.365, "b": 3.831, "c": 10.6, "beta": 103.85}, "sites": [["Bi", "2e", 0.1316, 0.25, 0.1599], ["Sc", "2e", 0.2622, 0.25, 0.5174], ["S", "2e", 0.5184, 0.25, 0.3557], ["S", "2e", 0.7262, 0.25, 0.9698], ["S", "2e", 0.9536, 0.25, 0.6301]], "relaxed_in": "r²SCAN+rVV10", "starting_structure": "a calculated one from the Alexandria database"}, "values": {"host_band_gap_eV": 1.81, "stable_charges": [0], "transition_levels": [], "formation_energy_with_fermi_level_at_valence_band_top_eV": {"+3": 0.72, "+2": 0.43, "0": 0.21}, "formation_energy_with_fermi_level_in_mid_gap_eV": 0.21, "growth_for_these_energies": {"favours_the_defect": "most", "chemical_potentials_from_elements_at_0_K_eV": {"Sc": -4.4, "Bi": 0.0}, "in_equilibrium_with": ["the phases into which the crystal would decompose, in its place", "solid Bi₂S₃ from the Materials Project", "solid Sc₂S₃ from the Materials Project"]}}, "ground_state": {"method": "r²SCAN+rVV10", "program": "our DFT code", "energy_above_hull_meV_per_atom": 50, "magnetic_order": "none"}, "notes_on_the_results": {"notes": ["Aligned by the mean electrostatic potential, HSE06's valence-band top lies 0.22 eV below r²SCAN+rVV10's, and its conduction-band bottom 0.24 eV above r²SCAN+rVV10's, whose gap is 1.35 eV with the supercell's settings. These values leave out spin–orbit coupling, which narrows the ground state's gap by 0.29 eV. Unless it is said below, a deep level stays put while those edges move, so its depth changes by that edge's shift.", "The defect is neutral at every Fermi level, with no level in the gap. No positive state was found to be stable in the gap (though the crossing (+2/0) lies only 0.11 eV inside the valence band).", "At a charge of 0, it has 6 S at 2.54 to 2.80 Å, where Bi had 6 S at 2.64 to 3.08 Å.", "At a charge of +2 it or the atoms near it can rearrange, but the best such structure that was found misses being stable by 0.22 eV where it comes nearest: it has 6 S at 2.57 to 2.73 Å, where Bi had 6 S at 2.64 to 3.08 Å, and lies 0.5 Å off the site, and 2 S atoms have moved 0.9 Å towards the defect's site, and two S have formed a bond of 2.07 Å.", "These energies put the crystal 50 meV per atom above its competing phases of other formulas, so it is taken as level with them, which narrows the chemical potentials' range or fixes them."], "on_the_method": {"known_error": "This sort of defect wasn't checked systematically, but donors' levels deeper than 0.1 eV were 0.4 eV from measured ones on average, and anion vacancies' 0.6 eV; formation energies were 0.5 eV off for Schottky and Frenkel pairs, nearly all in halides, and a like calculation of neutral oxygen vacancies was 0.8 eV off."}}, "run_times": {"this_property": ["Our DFT code, r²SCAN single point, 2 runs (10 atoms): 9 s (36 k-points) and 20 s (150 k-points) on 4 vCPUs (AMD EPYC).", "Our DFT code, r²SCAN single point with band energies (10 atoms, 36 k-points, bands at 101 k-points): 8 s on 16 vCPUs (AMD EPYC).", "Our DFT code, r²SCAN single point with band energies, 2 runs (10 atoms, 36 k-points): 10 s (bands at 24 k-points) and 13 s (bands at 10 k-points) on 4 vCPUs (AMD EPYC).", "Our DFT code, HSE06 single point with band energies (10 atoms, 60 k-points, bands at 1 k-point): 2.0 min on 16 vCPUs (AMD EPYC).", "Our DFT code, r²SCAN single point with band energies (10 atoms, 80 k-points, bands at 4 k-points): 11 s on 4 vCPUs (AMD EPYC).", "Our DFT code, r²SCAN DFPT Γ-point phonons, permittivity and Born charges with their ground state (10 atoms, 60 k-points, further k-points of its own for the field's response): 32 s on 16 vCPUs (AMD EPYC).", "pydefect, finite-size charge corrections, 25 runs: 2 to 6 s each on 4 vCPUs (AMD EPYC), summing to 75 s.", "Its runs, timed or not, include those on the perfect crystal, and any on an element, but not those behind its hull of competing phases."]}}